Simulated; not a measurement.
{"title": "Diffusion of La through hexagonal MoC, by Mo vacancies", "series": ["Guests in hexagonal MoC, on the Mo site", "La in conducting carbides, on a metal's site"], "method": "Plane-wave PAW DFT in our DFT code, in a neutral periodic cell of the ideal crystal, of fixed size, at 0 K, with no zero-point energy or spin–orbit coupling. The learned potential PET-OMat-S 1.0 proposed starting structures, and gives none of the values. r²SCAN relaxed them with quicker settings: a 2×2×2 k-mesh, a smearing of 0.2 eV, coarser grids, larger cores for a host's late metals, and plane waves that fade out around 390 eV. r²SCAN's energies are single points at those structures, on a 6×6×6 mesh (interpolated from a coarser one) with that cutoff at 450 eV and a search for lower electronic and magnetic states, and are extrapolated from a smearing of 0.1 eV to none. PBEsol, RPBE and optB86b-vdW gave single points on the coarse mesh, with spin only where r²SCAN has moments and with those structures stretched to each one's own lattice, and take r²SCAN's correction for the mesh.", "search": "The potential found 26 forms and tried 106 paths between them. r²SCAN then made 33 relaxations, screened the saddles that could matter by single points, and made 25 climbing-image elastic bands, from bent starts. No saddle's vibrations were calculated. The search allows one vacancy, within 5.1 Å of the guest, and at most one host atom on a wrong site, so it leaves out clusters of vacancies. This is diffusion through the perfect lattice, while in a real film grain boundaries are often much faster.", "definitions": "The migration barrier is the highest saddle of the lowest path found on which the guest can travel without end, over the defect's lowest form. The pair has to travel as a whole, so the vacancy must also get round the guest, or leave it and come back. A binding energy is positive where the two attract. The activation energies are the highest saddle over the lone guest on its site, with and without the cost of making the vacancy, and hold at low temperature while few guests are paired. But where a vacancy costs less than the binding energy, most guests on these sites are paired in equilibrium, so the one with equilibrium vacancies counts from the pair, and equals the migration barrier. Clusters aren't allowed for. A guest that prefers another sort of site has to pay that difference too. A removed host atom goes to a reservoir at either of two limits. Each is where the host meets that pure element (body-centred cubic Mo; diamond) or, if that comes first, where the other element's vacancies cost nothing. Each method has its own limits, which are named as in r²SCAN. These are outer bounds, which ignore antisites, the host's other compounds and any that the guest would form. A relaxation volume is by how much the defect would swell the crystal at a fixed shape (which the bulk modulus also assumes), and directions are on the conventional cell's three axes.", "known_errors": "Against measurements, the main method's activation energies with equilibrium vacancies, taken at a pure element's chemical potential or midway between the two and not at these records' narrower limits, were 51% off on average (2.25 eV, and at worst 101% too high, for Mo in MoSi₂) for 10 cases in TiC, ZrC, NbC, NiAl, MoSi₂, TiSi₂, CoSi₂ and TiN, and 9 were too high. That misses our mark for the values. The other functionals erred alike. The cell's size and the search's limits explain a part. The rest, which wasn't tested, is probably that real samples are off stoichiometry, and diffuse by clusters of defects or along boundaries. So diffusion in a real film may be many decades faster. The barrier wasn't checked apart from the other terms. In tests, a final mesh 1.6 times as dense moved 9 barriers by 0.01 eV on average (0.4% of their size, and 0.03 eV at most), and 21 vacancies' formation energies by 0.03 eV on average (1.4% of their size, and 0.13 eV at most). Cells of twice the size moved 14 barriers by 0.09 eV on average (3.0% of their size, and 0.39 eV at most), and 12 vacancies' formation energies by 0.07 eV on average (2.3% of their size, and 0.29 eV at most). VASP in our DFT code's place moved 7 barriers by 0.01 eV on average (0.3% of their size, and 0.02 eV at most), and 4 vacancies' formation energies by 0.01 eV on average (0.3% of their size, and 0.02 eV at most). The search can miss a lower path or form. Of 53 routes that a test searched again, twice as hard and with other potentials, 4 ended with a saddle or a resting form over 0.1 eV lower, and 2 with one that much higher, by up to 23% of the barrier. Binding energies are less sure in proportion. The denser mesh moved 7 of them by 0.03 eV on average (9% of their size, and 0.06 eV at most), and the larger cells moved 10 by 0.04 eV (10%, and 0.14 eV at most).", "doubts": ["Some of these results are doubtful; see the notes after them."], "host": {"name": "hexagonal MoC", "structure": "WC type", "space_group": "P-6m2 (187)", "r²SCAN lattice constants, Å": [2.912, 2.912, 2.817], "r²SCAN bulk modulus, GPa": 365, "supercell": "128 sites, at least 11.27 Å from their images", "formation energy, eV per atom": {"r²SCAN": -0.21, "PBEsol": -0.23, "RPBE": -0.18, "optB86b-vdW": -0.23}, "r²SCAN mean Bader charges, e": {"Mo": 1.34, "C": -1.34}, "r²SCAN chemical potentials, in eV from the pure elements'": {"Mo-rich": {"Mo": 0.0, "C": -0.43}, "C-rich": {"Mo": -0.43, "C": 0.0}}}, "values": {"migration barrier, eV": {"r²SCAN": 4.42, "PBEsol": 4.73, "RPBE": 4.27, "optB86b-vdW": 4.46}, "vacancy's formation energy, eV": {"against pure Mo": {"r²SCAN": 5.99, "PBEsol": 6.28, "RPBE": 5.59, "optB86b-vdW": 6.09}, "Mo-rich": {"r²SCAN": 5.99, "PBEsol": 6.28, "RPBE": 5.59, "optB86b-vdW": 6.09}, "C-rich": {"r²SCAN": 5.56, "PBEsol": 5.83, "RPBE": 5.22, "optB86b-vdW": 5.64}}, "activation energy with equilibrium vacancies, eV": {"Mo-rich": {"r²SCAN": 7.61, "PBEsol": 8.05, "RPBE": 7.1, "optB86b-vdW": 7.74}, "C-rich": {"r²SCAN": 7.18, "PBEsol": 7.6, "RPBE": 6.73, "optB86b-vdW": 7.29}}, "binding energy of the lowest pair, eV": {"r²SCAN": 2.81, "PBEsol": 2.95, "RPBE": 2.76, "optB86b-vdW": 2.8}, "activation energy at a fixed concentration of vacancies, eV": {"r²SCAN": 1.62, "PBEsol": 1.77, "RPBE": 1.51, "optB86b-vdW": 1.66}, "r²SCAN binding energy of a pair 5.04 Å apart, partly with the quicker settings, eV": 0.17, "the path's highest hop that moves the guest": {"in which": "the guest moves 1.53 Å", "its top over the lowest pair, eV": {"r²SCAN": 0.69, "PBEsol": 0.7, "RPBE": 0.57, "optB86b-vdW": 0.62}}, "directions": "That barrier is for travel in all three dimensions.", "agreement": "r²SCAN, PBEsol, RPBE and optB86b-vdW put the migration barrier from 4.27 to 4.73 eV, a spread of 10% of r²SCAN's value."}, "rates": {"about": "Each is log₁₀ of a rate in s⁻¹, as ν exp(−E/kT) with that functional's energy. ν is 4.9 THz, the frequency in a sine-shaped well of the limiting hop's r²SCAN height, length and mass. That leaves out the entropy and the number of equivalent hops, which can add two or more decades, and an error of 0.1 eV is 0.75 decades at 400 °C.", "one pair's passages over the highest saddle": {"100 °C": {"r²SCAN": -47.1, "PBEsol": -51.1, "RPBE": -45.0, "optB86b-vdW": -47.5}, "400 °C": {"r²SCAN": -20.4, "PBEsol": -22.7, "RPBE": -19.3, "optB86b-vdW": -20.7}, "800 °C": {"r²SCAN": -8.1, "PBEsol": -9.5, "RPBE": -7.4, "optB86b-vdW": -8.3}}}, "the lowest form, in r²SCAN": {"form": "The guest lies off the sites, 1.02 Å from the nearest. Empty or shared sites: Mo (1.0 Å from the guest), C (1.4 Å from the guest), Mo (1.9 Å from the guest). An atom of C (2.9 Å from the guest) lies off the sites, 1.55 Å from an atom of C.", "guest's nearest atoms' distances, Å": {"C": [2.3, 2.3, 2.78, 2.86], "Mo": [2.91, 2.91]}, "guest's Bader charge, e": 1.31, "guest's Bader volume, Å³": 18.1, "guest's moment, μB": 0.0, "relaxation volume, Å³": 6.3, "atoms around the guest (x y z from it, Å)": "C 1.81 -1.35 -0.44; C -1.81 -1.35 -0.44; C 0.00 1.48 2.35; C 0.00 -0.33 -2.84; Mo 1.51 2.29 0.99; Mo -1.51 2.29 0.99; C -1.55 -1.18 2.38; C 1.55 -1.18 2.38; Mo -2.98 -0.32 0.98; Mo 2.98 -0.32 0.98; C -2.88 1.38 -0.44; C 2.88 1.38 -0.44; Mo -1.50 2.25 -1.86; Mo 1.50 2.25 -1.86; C 0.00 1.20 -3.11; Mo 1.50 -2.85 0.97; Mo -1.49 -2.85 0.97; Mo -2.94 -0.30 -1.84; Mo 2.94 -0.30 -1.84"}, "the highest saddle, in r²SCAN": {"on a hop in which": "an atom of Mo moves 2.9 Å", "that atom's nearest atoms' distances, Å": {"C": [1.9, 2.08, 2.15]}, "guest's nearest atoms' distances, Å": {"C": [2.37, 2.38, 2.41, 2.49, 2.49, 2.52], "Mo": [2.96, 2.97, 2.99, 3.01, 3.02, 3.03, 3.06, 3.06]}, "guest's Bader charge, e": 1.3, "guest's Bader volume, Å³": 15.9, "guest's moment, μB": 0.0, "relaxation volume, Å³": 13.2, "atoms around the guest (x y z from it, Å)": "C -1.69 -1.07 -1.27; C -0.03 2.08 -1.17; C 1.71 -1.05 -1.34; C 1.51 -0.95 1.73; C -0.03 1.75 1.77; C -1.55 -0.93 1.75; Mo 1.47 2.56 0.27; Mo 2.96 -0.06 0.24; Mo -1.52 2.56 0.27; Mo -2.99 -0.06 0.26; Mo 0.27 -1.01 -2.84; Mo 1.46 -2.65 0.16; Mo -0.02 -0.05 3.06; Mo -1.54 -2.63 0.26"}, "path": {"about": "Energies here are r²SCAN's with the quicker settings, over form A, which is the lowest with the final ones. These hops can be repeated without end, and each round advances the guest by 2.82 Å along [0 0 1] on average.", "forms": {"A": {"energy, eV": 0.0, "form": "The guest lies off the sites, 1.02 Å from the nearest. Empty or shared sites: Mo (1.0 Å from the guest), C (1.4 Å from the guest), Mo (1.9 Å from the guest). An atom of C (2.9 Å from the guest) lies off the sites, 1.55 Å from an atom of C."}, "B": {"energy, eV": 0.17, "form": "The guest lies off the sites, 0.86 Å from the nearest. Empty or shared sites: Mo (0.9 Å from the guest), C (1.5 Å from the guest), Mo (2.0 Å from the guest). An atom of C (2.8 Å from the guest) lies off the sites, 1.47 Å from an atom of C."}, "C": {"energy, eV": 0.32, "form": "The guest lies off the sites, 0.84 Å from the nearest. Empty or shared sites: Mo (0.8 Å from the guest), C (1.5 Å from the guest), Mo (2.0 Å from the guest). An atom of C (2.5 Å from the guest) lies off the sites, 1.37 Å from an atom of C."}, "D": {"energy, eV": 0.43, "form": "The guest is on a site of Mo, 0.65 Å from its centre. Empty site: Mo (2.2 Å from the guest)."}, "E": {"energy, eV": 2.64, "form": "The guest is on a site of Mo, 0.08 Å from its centre. Empty site: Mo (4.0 Å from the guest)."}, "F": {"energy, eV": 0.84, "form": "The guest lies off the sites, 0.77 Å from the nearest. Empty or shared sites: Mo (0.8 Å from the guest), C (1.5 Å from the guest), Mo (2.2 Å from the guest). An atom of C (3.2 Å from the guest) lies off the sites, 1.42 Å from an atom of C."}, "G": {"energy, eV": 0.59, "form": "The guest lies off the sites, 0.75 Å from the nearest. Empty or shared sites: Mo (0.7 Å from the guest), C (1.6 Å from the guest), Mo (2.2 Å from the guest). An atom of C (2.8 Å from the guest) lies off the sites, 1.46 Å from an atom of C."}, "H": {"energy, eV": 1.45, "form": "The guest is on a site of Mo, 0.31 Å from its centre. Empty site: Mo (2.6 Å from the guest)."}}, "hops": [{"from": "A", "to": "B", "in which": "an atom of C moves 0.84 Å", "top, eV": 0.39}, {"from": "B", "to": "C", "in which": "an atom of C moves 0.96 Å", "top, eV": 0.57}, {"from": "C", "to": "D", "in which": "an atom of C moves 2.13 Å", "top, eV": 2.07}, {"from": "D", "to": "E", "in which": "an atom of Mo moves 2.9 Å", "top, eV": 4.39}, {"from": "E", "to": "F", "in which": "an atom of C moves 2.64 Å and an atom of Mo moves 2.63 Å", "top, eV": 4.08}, {"from": "F", "to": "G", "in which": "an atom of C moves 2.09 Å", "top, eV": 1.83}, {"from": "G", "to": "H", "in which": "an atom of C moves 1.44 Å", "top, eV": 1.75}, {"from": "H", "to": "G", "in which": "an atom of C moves 1.44 Å", "top, eV": 1.75}, {"from": "G", "to": "F", "in which": "an atom of C moves 2.09 Å", "top, eV": 1.83}, {"from": "F", "to": "E", "in which": "an atom of C moves 2.64 Å and an atom of Mo moves 2.63 Å", "top, eV": 4.08}, {"from": "E", "to": "D", "in which": "an atom of Mo moves 2.9 Å", "top, eV": 4.39}, {"from": "D", "to": "D", "in which": "the guest moves 1.53 Å", "top, eV": 0.67}, {"from": "D", "to": "C", "in which": "an atom of C moves 2.13 Å", "top, eV": 2.07}, {"from": "C", "to": "B", "in which": "an atom of C moves 0.96 Å", "top, eV": 0.57}, {"from": "B", "to": "A", "in which": "an atom of C moves 0.84 Å", "top, eV": 0.39}]}, "notes_on_the_results": {"doubts": ["The host's atoms are arranged otherwise in the lowest pair than round the lone vacancy. The other methods take r²SCAN's choice for each, which may itself make their binding energies differ."]}, "run_times": ["r²SCAN relaxation of the perfect supercell, in our DFT code (128 atoms): 54 s on 16 vCPUs (AMD EPYC).", "r²SCAN single points at the full cutoff, on the fine mesh with a search for lower electronic states, and on the coarse mesh, in our DFT code, 2 runs (127 to 128 atoms): 450 to 935 s each on 16 vCPUs (AMD EPYC, Intel Xeon).", "single points in PBEsol, RPBE, optB86b-vdW, in our DFT code, 2 runs (127 to 128 atoms): 96 to 112 s each on 8 vCPUs (AMD EPYC).", "relaxations of a reference crystal or molecule in each functional, in our DFT code, 8 runs (1 to 8 atoms): 5 to 47 s each on 8 vCPUs (AMD EPYC).", "a search for forms and paths with the learned potential PET-OMat-S 1.0, which only proposes structures (127 atoms): 1,455 s on 8 vCPUs (AMD EPYC).", "a stretch of the search for the lowest path, which is many r²SCAN relaxations and elastic bands, in our DFT code (127 atoms): 580 s on one H100.", "r²SCAN single points at the full cutoff, on the fine mesh with a search for lower electronic states, and on the coarse mesh, in our DFT code, 4 runs (127 to 128 atoms): 33 to 37 s each on one H100.", "single points in PBEsol, RPBE, optB86b-vdW, in our DFT code, 2 runs (127 to 128 atoms): 15 to 19 s each on one H100.", "a search for single sites' forms with the learned potential PET-OMat-S 1.0, which only proposes structures, 2 runs (127 to 128 atoms): 45 to 419 s each on 4 vCPUs (AMD EPYC, Intel Xeon).", "r²SCAN relaxations of one site, in our DFT code, 2 runs (127 to 128 atoms): 96 to 503 s each on 8 vCPUs (AMD EPYC, AMD EPYC 9755)."]}